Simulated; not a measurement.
{"formula": "Hf3Fe2Ir", "space_group": "P4/mmm", "property": "magnetic moments under pressure", "method": {"name": "r²SCAN, from cells of slightly less and more volume with the shape and atoms relaxed, at 0 K", "program": "dft", "known_error": "In our tests of r²SCAN on three strongly magnetic metals, the net moment's fall with pressure was within 12% of the measured one in two of them, but three times too small in YFe₂, and in 29 crystals whose d ln m/d ln V was 1 or more, another meta-GGA found no magnetic order in half, and typically differed by a factor of two in the rest."}, "notes": ["The values leave out spin–orbit coupling.", "The remaining notes are on the crystal's structure and ground state.", "r²SCAN puts the magnetic metals Cr, Fe and Co too low in energy beside many of their compounds, so one that has been made can seem unstable, most of all where that element is among its competing phases.", "r²SCAN can give a metal moments that are too large, or that the real one lacks, and can choose the wrong order."], "values": {"log_moment_slope_with_log_volume": 2.77, "hydrostatic_bulk_modulus_GPa": 174}, "structure": {"cell": {"a": 3.172, "c": 9.668}, "sites": [["Hf", "1a", 0, 0, 0], ["Hf", "2g", 0, 0, 0.3224], ["Fe", "2h", 0.5, 0.5, 0.1676], ["Ir", "1d", 0.5, 0.5, 0.5]], "relaxed_in": "r²SCAN", "starting_structure": "a calculated one from the Alexandria database"}, "ground_state": {"method": "r²SCAN", "program": "dft", "energy_above_hull_meV_per_atom": 85, "magnetic_order": "ferromagnetic"}, "notes_on_the_results": {"notes": ["With 2% less and more volume (steps of 0.02 in ln V), and the shape and atoms relaxed, in the same magnetic order, the pressure changes by +3.66 and −3.31 GPa, which is a bulk modulus of 174 GPa. Each 1% of volume changes a by 0.34% and c by 0.32%.", "The integral of the spin density's size, which is 0.73 μB per atom, changes by −5.06% when squeezed and by +6.02% when stretched, so d ln m/d ln V is 2.77. The net moment changes by −0.009 and +0.022 μB per formula unit."]}, "run_times": {"this_property": ["r²SCAN relaxation in a fixed cell, 7 runs (6 atoms, 968 k-points, spin-polarised): from 12 s (2 steps) to 35 s (3 steps) on 16 vCPUs, summing to 2.9 min."]}}